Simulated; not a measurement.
{"formula": "SnGe7Te8", "space_group": "R3m", "property": "infrared spectrum", "method": {"name": "r²SCAN+rVV10, from the harmonic vibrations at Γ and the Born charges, with the response to a field in r²SCAN", "program": "dft", "known_error": "In our tests of r²SCAN on 200 measured infrared and Raman lines of 41 crystals, half of the frequencies were within 1.6% and nine in ten within 7%, soft ones worst, but no intensity was compared with a measurement."}, "notes": ["Those differ slightly, which adds to the error of any difference between the runs, and can by itself fail a check.", "By symmetry, the optical modes are 11A1 + 15E, seen in both Raman and infrared spectra; and 4A2, seen in neither.", "The lines are at their harmonic, transverse frequencies. Stability away from Γ wasn't calculated. Intensities are areas, averaged over directions and for a mole of the formula as it's written. A relative one has the largest as 100, and is null where symmetry forbids the line. Brackets give the direction of the field that is absorbed. Only the main shares of the kinetic energy are given. A line with no motion named may still stretch bonds.", "The remaining notes are on the crystal's structure and ground state.", "The ground state's two gaps alone don't show whether spin–orbit coupling has inverted the bands."], "caution": "Some of these results are doubtful; see the notes after them.", "values": {"infrared_active_lines": 26, "strongest_line_cm-1": 94, "its_intensity_km_per_mol": 7498, "total_intensity_km_per_mol": 11508, "highest_polar_longitudinal_frequency_cm-1": 181, "lines": [{"frequency_cm-1": 51, "symmetry": "E (⊥ c)", "relative_intensity": 1, "raman_active": true, "kinetic_energy": "Te 41%, Ge 32%, Sn 27%"}, {"frequency_cm-1": 55, "symmetry": "A1 (∥ c)", "relative_intensity": 0, "raman_active": true, "kinetic_energy": "Te 54%, Ge 24%, Sn 23%"}, {"frequency_cm-1": 56, "symmetry": "A2", "relative_intensity": null, "raman_active": false, "kinetic_energy": "Te 55%, Ge 45%"}, {"frequency_cm-1": 57, "symmetry": "E (⊥ c)", "relative_intensity": 0, "raman_active": true, "kinetic_energy": "Te 66%, Ge 32%"}, {"frequency_cm-1": 62, "symmetry": "E (⊥ c)", "relative_intensity": 0, "raman_active": true, "kinetic_energy": "Te 57%, Ge 42%"}, {"frequency_cm-1": 73, "symmetry": "A1 (∥ c)", "relative_intensity": 0, "raman_active": true, "kinetic_energy": "Te 59%, Ge 27%"}, {"frequency_cm-1": 74, "symmetry": "A2", "relative_intensity": null, "raman_active": false, "kinetic_energy": "Te 56%, Ge 44%"}, {"frequency_cm-1": 76, "symmetry": "E (⊥ c)", "relative_intensity": 0, "raman_active": true, "kinetic_energy": "Te 54%, Ge 34%"}, {"frequency_cm-1": 78, "symmetry": "E (⊥ c)", "relative_intensity": 4, "raman_active": true, "kinetic_energy": "Te 58%, Ge 42%"}, {"frequency_cm-1": 81, "symmetry": "A1 (∥ c)", "relative_intensity": 0, "raman_active": true, "kinetic_energy": "Te 71%, Ge 28%"}, {"frequency_cm-1": 88, "symmetry": "A1 (∥ c)", "relative_intensity": 0, "raman_active": true, "kinetic_energy": "Te 82%, Ge 18%"}, {"frequency_cm-1": 89, "symmetry": "E (⊥ c)", "relative_intensity": 0, "raman_active": true, "kinetic_energy": "Te 52%, Ge 47%"}, {"frequency_cm-1": 94, "symmetry": "E (⊥ c)", "relative_intensity": 100, "raman_active": true, "kinetic_energy": "Ge 59%, Te 40%", "motion": "stretches Ge–Te"}, {"frequency_cm-1": 96, "symmetry": "A2", "relative_intensity": null, "raman_active": false, "kinetic_energy": "Ge 54%, Te 46%", "motion": "stretches Ge–Te"}, {"frequency_cm-1": 97, "symmetry": "E (⊥ c)", "relative_intensity": 3, "raman_active": true, "kinetic_energy": "Te 57%, Ge 41%"}, {"frequency_cm-1": 98, "symmetry": "A1 (∥ c)", "relative_intensity": 0, "raman_active": true, "kinetic_energy": "Ge 41%, Te 35%, Sn 24%"}, {"frequency_cm-1": 101, "symmetry": "E (⊥ c)", "relative_intensity": 17, "raman_active": true, "kinetic_energy": "Te 60%, Sn 22%, Ge 18%", "motion": "stretches Sn–Te and Ge–Te"}, {"frequency_cm-1": 116, "symmetry": "E (⊥ c)", "relative_intensity": 3, "raman_active": true, "kinetic_energy": "Ge 56%, Te 38%", "motion": "stretches Ge–Te"}, {"frequency_cm-1": 116, "symmetry": "A1 (∥ c)", "relative_intensity": 0, "raman_active": true, "kinetic_energy": "Ge 66%, Te 33%", "motion": "stretches Ge–Te"}, {"frequency_cm-1": 127, "symmetry": "A1 (∥ c)", "relative_intensity": 5, "raman_active": true, "kinetic_energy": "Te 59%, Sn 21%, Ge 20%", "motion": "stretches Sn–Te and Ge–Te"}, {"frequency_cm-1": 133, "symmetry": "E (⊥ c)", "relative_intensity": 1, "raman_active": true, "kinetic_energy": "Te 50%, Ge 42%", "motion": "stretches Ge–Te"}, {"frequency_cm-1": 135, "symmetry": "E (⊥ c)", "relative_intensity": 0, "raman_active": true, "kinetic_energy": "Ge 55%, Te 43%", "motion": "stretches Ge–Te"}, {"frequency_cm-1": 137, "symmetry": "A1 (∥ c)", "relative_intensity": 0, "raman_active": true, "kinetic_energy": "Te 67%, Ge 30%"}, {"frequency_cm-1": 138, "symmetry": "A2", "relative_intensity": null, "raman_active": false, "kinetic_energy": "Ge 57%, Te 43%", "motion": "stretches Ge–Te"}, {"frequency_cm-1": 138, "symmetry": "E (⊥ c)", "relative_intensity": 0, "raman_active": true, "kinetic_energy": "Te 58%, Ge 41%"}, {"frequency_cm-1": 145, "symmetry": "E (⊥ c)", "relative_intensity": 0, "raman_active": true, "kinetic_energy": "Ge 53%, Te 45%"}, {"frequency_cm-1": 147, "symmetry": "A1 (∥ c)", "relative_intensity": 16, "raman_active": true, "kinetic_energy": "Ge 64%, Te 36%", "motion": "stretches Ge–Te"}, {"frequency_cm-1": 174, "symmetry": "E (⊥ c)", "relative_intensity": 0, "raman_active": true, "kinetic_energy": "Ge 76%, Te 18%"}, {"frequency_cm-1": 174, "symmetry": "A1 (∥ c)", "relative_intensity": 0, "raman_active": true, "kinetic_energy": "Ge 79%, Te 17%"}, {"frequency_cm-1": 181, "symmetry": "A1 (∥ c)", "relative_intensity": 0, "raman_active": true, "kinetic_energy": "Ge 71%, Te 25%"}]}, "structure": {"cell": {"a": 8.415, "c": 21.837}, "sites": [["Sn", "3a", 0, 0, 0], ["Ge", "3a", 0, 0, 0.4979], ["Ge", "9b", 0.1672, 0.8328, 0.3267], ["Ge", "9b", 0.1662, 0.8338, 0.8279], ["Te", "3a", 0, 0, 0.2611], ["Te", "3a", 0, 0, 0.7614], ["Te", "9b", 0.1619, 0.8381, 0.5923], ["Te", "9b", 0.1685, 0.8315, 0.0964]], "relaxed_in": "r²SCAN+rVV10", "starting_structure": "an ordered model of a disordered alloy, made by putting other elements into a structure from the Materials Project or the Crystallography Open Database and relaxing it with the learned potential PET-OMat"}, "ground_state": {"method": "r²SCAN+rVV10", "program": "dft", "energy_above_hull_meV_per_atom": 30, "magnetic_order": "none"}, "notes_on_the_results": {"notes": ["The Born charges, as means over directions and each element's atoms, are 5.52 for Sn, 4.60 for Ge and −4.71 for Te.", "Spin–orbit coupling may invert the bands, and these values, which leave it out, could then be far off.", "The remaining notes are on the crystal's structure and ground state.", "In r²SCAN+rVV10, a gap as narrow as this crystal's is often half the real one, or less."]}, "run_times": {"this_property": ["r²SCAN+rVV10 finite-difference Γ-point phonons with their ground state (16 atoms, 108 k-points): 5.4 min on 16 vCPUs (AMD EPYC).", "r²SCAN DFPT permittivity and Born charges with their ground state (16 atoms, 108 k-points, 384-point k-mesh for the field's response in a reduced basis): 8.8 min on 16 vCPUs (AMD EPYC).", "r²SCAN DFPT permittivity and Born charges with their ground state (16 atoms, 7×7×7 k-mesh, 7×7×7 k-mesh for the density and further k-points of its own for the field's response): 6.8 min on 16 vCPUs (AMD EPYC).", "Together these used 5.6 vCPU-hours."]}}